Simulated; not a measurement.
{"formula": "BaMgAgAs2", "space_group": "I-4m2", "property": "optical response and colour of a metal", "method": {"name": "r²SCAN", "program": "dft", "known_error": "In our tests on 21 metals, its reflectance near 633 nm missed the measured one by 4 percentage points in the median, but by 19 to 28 in copper, TiN and AuAl₂, and in an earlier test by 38 in VN."}, "notes": ["The spectrum is that of independent particles, without local fields or spin–orbit coupling. The free electrons' damping isn't calculated, but taken as 0.1 eV. The transitions between bands are smeared by 0.1 eV, and their lifetimes, which would smooth peaks and dips, are left out.", "A reflectance is a flat surface's at normal incidence, and the colour is that of its mirror reflection in daylight. They and ε are means over polarisations. The film is free-standing and has that mean ε, and the sunlight is AM1.5G. The sphere is far smaller than the wavelength, and a value for a range is a mean over photon energy.", "r²SCAN puts the filled d bands of Ag too high, so any transitions from them begin too low, in a true metal by some tenths of an eV.", "The lowest plasmon is taken as the first energy at which ε₁ rises through zero with an ε₂ under 2, or under 5 if that zero is sharp. The strongest peak of energy loss can lie far higher. Over 8 eV ε₁ often grazes zero, so the plasmon can be many eV wide, and another zero could have counted. Its energy hasn't been tested against measurement."], "values": {"unscreened_plasma_energy_of_free_electrons_eV": 3.13, "least_unscreened_plasma_energy_over_polarisations_eV": 2.8, "polarisation_of_plasmon_and_onset": "along c", "lowest_plasmon_eV": 11.8, "interband_onset_eV": null, "reflectance_percent": {"450 nm": 35, "550 nm": 34, "633 nm": 31, "650 nm": 30}, "permittivity_at_633_nm": {"ε1": 5.7, "ε2": 6.3}, "interband_ε2": {"0.5 eV": 18, "0.75 eV": 11, "1 eV": 8.1, "1.25 eV": 6.3, "1.5 eV": 4.7, "2 eV": 6.1, "3 eV": 8.3, "5 eV": 12}, "colour_CIELAB": {"L*": 64, "a*": -2, "b*": -2, "C*": 3}, "sunlight_absorbed_by_an_opaque_piece_percent": 63, "daylight_through_a_10_nm_film_percent": 53, "width_of_hyperbolic_range_eV": 0.0, "absorption_of_a_small_sphere_in_water_um2_per_um3": {"400 to 700 nm": 11, "700 to 1350 nm": 10}, "mean_interband_ε2_from_800_to_2500_nm": 8.7}, "structure": {"cell": {"a": 4.362, "c": 12.857}, "sites": [["Ba", "2a", 0, 0, 0], ["Mg", "2c", 0, 0.5, 0.25], ["Ag", "2d", 0, 0.5, 0.75], ["As", "4e", 0, 0, 0.3728]], "relaxed_in": "r²SCAN", "starting_structure": "a calculated one from the Alexandria database"}, "ground_state": {"method": "r²SCAN", "program": "dft", "energy_above_hull_meV_per_atom": 72, "magnetic_order": "none"}, "notes_on_the_results": {"notes": ["The free electrons' plasma energy is 3.13 eV (2.8 across c and 3.7 along c). The plasmon is given for light polarised along c, where the crystal conducts best. That polarisation's ε₁ first rises through zero at 1.47 eV, but with an ε₂ of 10 that is too damped to count as a plasmon. The lowest zero that is sharp, or has little loss, is the plasmon at 11.80 eV.", "Up to 8 eV, the mean ε₂ of the transitions between bands has a local peak of 12 at 5.0 eV. For light polarised along c, the ε₂ of the transitions between bands is already over 1 at 0.3 eV, the lowest energy that is looked at, so no onset is given. A clear window, in which it stays under 1 just above the plasmon, is looked for only where the plasmon lies under 5 eV.", "At 633 nm, by axis, ε is 7.7 + 2.1i across c and 1.5 + 15i along c. Depending on the polarisation, it reflects 23% across c and 47% along c, a contrast of 24 points.", "Between 0.5 and 5 eV, a small sphere of it in water absorbs with its most prominent peak at 0.96 eV, where its cross-section for each volume is 21 μm² per μm³ and ε is −2.8 + 3.4i for the polarisation that absorbs most. By 5 eV that cross-section has risen further, to 41. The sphere's plasmon needs ε₁ near −3.5 and a small ε₂.", "From 4.96 eV to 5.52 eV, ε₁ is negative for one polarisation and positive for another, and that is the widest of several such stretches. But to count as hyperbolic it has to be larger in size than ε₂ in both, and no such range is 0.05 eV wide. Within that stretch it comes nearest at 5.06 eV, where ε is −2.5 + 13i across c and 1.2 + 6.8i along c."]}, "run_times": {"this_property": ["r²SCAN single point with independent-particle optics (5 atoms, 512 k-points, 75 bands, k·p interpolation between the k-points): 40 s on 4 vCPUs (AMD EPYC)."]}}